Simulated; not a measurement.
{"formula": "TlNiP3O9", "space_group": "R3", "property": "band gap", "method": {"name": "HSE06, without phonons or spin–orbit coupling, but for the values that name the coupling", "program": "dft", "known_error": "In our tests on 44 magnetic insulators of 3d metals, HSE06 missed the measured gap, mostly an edge of absorption, by 0.7 eV on average, and was usually too wide."}, "notes": ["The least direct gap is taken within one spin.", "HSE06's band edges were sought on its k-mesh, at points where the ground state's bands lie at or near their edges, and where its own levels pointed to a narrower gap. So a place that symmetry doesn't fix is usually taken from those bands, and is only rough.", "Excitations within a partly filled d shell can absorb light far below this gap.", "That is with the moments along c, and is only an estimate, since a magnet's band edges may be other states in the two methods.", "Coordinates of k are in the reciprocal axes of the conventional cell.", "The remaining notes are on the crystal's structure and ground state.", "r²SCAN+U can choose the wrong magnetic order, or give one to a crystal that really has none."], "caution": "The crystal's structure or ground state is in some doubt; see the notes after the results.", "structure": {"cell": {"a": 10.182, "c": 7.149}, "sites": [["Tl", "3a", 0, 0, 0], ["Ni", "3a", 0, 0, 0.4908], ["P", "9b", 0.1016, 0.7603, 0.3477], ["O", "9b", 0.0434, 0.6891, 0.5516], ["O", "9b", 0.081, 0.8937, 0.3195], ["O", "9b", 0.1898, 0.0791, 0.6564]], "relaxed_in": "r²SCAN+U (U = 2.4 eV on Ni)", "starting_structure": "a calculated one from the Open Quantum Materials Database"}, "values": {"band_gap_eV": 5.88, "gap_type": "indirect", "valence_top_at": "near k = (0, 1, 0.03)", "conduction_bottom_at": "zone-boundary point k = (0.5, 0, 0.5)", "least_direct_gap_eV": 6.02, "least_direct_gap_at": "zone-boundary point k = (0.5, 0.5, 0)", "band_gap_with_spin_orbit_eV": 5.83, "sizes_of_the_largest_moments_within_atomic_spheres_μB": {"Ni": 1.76}}, "ground_state": {"method": "r²SCAN+U", "program": "dft", "energy_above_hull_meV_per_atom": 0, "band_gap_eV": 4.9, "band_gap_with_spin_orbit_eV": 4.86, "magnetic_order": "ferromagnetic", "kind_of_order_is_decided_in_this_method": false}, "notes_on_the_results": {"notes": ["Both edges belong to the minority spin.", "The gap with spin–orbit coupling is HSE06's, less the 0.05 eV that the coupling takes from the gap in r²SCAN+U on this structure.", "The remaining notes are on the crystal's structure and ground state.", "The magnetic order is undecided, since the lowest states are too close to rank with confidence."]}, "run_times": {"this_property": ["HSE06 single point with band energies (14 atoms, 3×3×3 k-mesh, bands at 5 k-points, spin-polarised): 47 s on 16 vCPUs (AMD EPYC)."]}}